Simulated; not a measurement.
{"material": "amorphous SiO₂/largely crystalline HfO₂ with an oxide layer of 50% Tl and 50% Y", "family": "dipole layers between amorphous silica and largely crystalline hafnia", "design": {"dopant": "Y", "codopant": "Tl", "share": 50}, "added_cations_1e14_per_cm2": {"Tl": 3.63, "Y": 3.63}, "method": "Learned potentials made this structure. NEP89 quenched the two films, and PET-MAD relaxed them, and then, with every mass set to 25 u, melted the middle of the stack at 5000 K, held it at 3200 K for 4.5 ps, cooled it to 1400 K in 9 ps and then to 100 K, and relaxed it. r²SCAN at 500 eV (PAW, Γ point, dipole correction) then relaxed it for up to 12 steps, towards 0.12 eV/Å. Atoms tagged 0 stayed where the potentials put them, and those tagged 2 moved as one body. The undoped stacks' and crystalline oxides' values were calculated beforehand in the DFT code, with the same PAW files. A threshold shift is the vacuum step of a blank, which is the same stack with a layer of HfO₂, less this stack's.", "check_against_measurements": "This method missed its check: for six elements, differences between mean shifts were 0.32 V off, where 0.25 was allowed and predicting no change gives 0.44. That supports a large change's direction, and not its size. The other quantities are unchecked. No measured shift was compared for Tl. Measured with Y alone, in other stacks: −0.14 V for 0.1 nm of its oxide, and −0.22 V for 0.7 nm (Zheng et al., IEEE Transactions on Electron Devices, 2022).", "limits": "There is no silicon channel, gate metal or fixed charge, and the layer was put at the interface by hand. The potentials have no explicit long-range electrostatics. PET-MAD's energies favour large dipoles more than r²SCAN's do, so it probably exaggerates differences between layers. The slab's free faces can set its gap. The melt's height is fixed by an assumed volume for each oxide, which the added thickness mostly repeats.", "note": "This is one small glass. Its step scatters from glass to glass by 0.6 to 1.2 V, depending on the layer, so only the mean of many is a prediction. A state's shares are as the DFT code divides it among the atoms, and another division would give other shares.", "zero_of_the_shifts": "The blank only adds HfO₂ to HfO₂, which should shift nothing, yet its vacuum step lies 0.26 ± 0.05 V from that of the stack with no layer, for an unknown cause. So the zero of these shifts is unsure by about that much, and those from the blank were mostly more negative than the measured ones.", "threshold_shift_of_all_cells_V": {"mean": -0.823, "standard_error": 0.08, "cells": 124, "mean_from_the_stack_with_no_layer": -0.56}, "r2SCAN": {"vacuum_step_hafnia_less_silica_eV": -0.84, "slab_gap_eV": 2.666, "highest_filled_state_shares": {"O": 0.56, "Si": 0.0, "Hf": 0.04, "Tl": 0.38, "Y": 0.01}, "lowest_empty_state_shares": {"O": 0.39, "Si": 0.0, "Hf": 0.57, "Tl": 0.04, "Y": 0.0}, "threshold_shift_V": 0.106, "largest_force_left_eV_per_angstrom": 0.367, "dopants": {"Tl": {"effective_coordination_number": 4.23, "oxygen_bond_angstrom": 2.683, "share_of_its_oxygens_on_Si": 0.47, "share_of_its_oxygens_on_Hf": 0.58}, "Y": {"effective_coordination_number": 5.25, "oxygen_bond_angstrom": 2.267, "share_of_its_oxygens_on_Si": 0.3, "share_of_its_oxygens_on_Hf": 0.75}}, "Si_O_Si_bridges": 45, "oxygens_on_one_Si": 6, "O_O_bonds": 0}, "structure_from_the_learned_potentials": {"cell_angstrom": [10.5, 10.5, 29.0], "elements": "O O Si O O O O O O O Si O O O Si Si O O Si Si O O Si Si O O Si O Si Si O Si Si Si Si Si O Si Si O Si O Si O O O O O Si O O O O O O Si O O O O O O O Si O O Si O O O O O O Hf Hf Hf O O O Hf O O O O O Hf O O O Hf Hf Hf O O O Hf O O O O O Hf O O O O O O O Hf O O O O Hf O Hf O O Hf Hf O O O Hf O O O O O Hf O Hf Hf Hf Hf O Hf O O O Hf O Hf O O Tl Tl O O Y O Y Tl Y O O O Y Tl", "tags": "1010001011010010111101101000001110001111111110101111000010000010000101112211222121112211111212222121121221212212111112122111222222211112111222211111111111111111", "positions_angstrom": [[8.385, 8.719, 9.976], [10.096, 2.97, 6.053], [1.126, 9.583, 11.159], [10.276, 7.886, 8.176], [8.275, 9.634, 7.533], [0.673, 5.413, 7.295], [8.462, 4.941, 10.284], [6.567, 9.819, 5.388], [1.042, 9.898, 9.562], [1.812, 2.558, 13.268], [7.968, 6.648, 6.402], [7.825, 4.272, 12.975], [10.433, 0.871, 7.598], [6.603, 4.826, 8.394], [6.288, 7.183, 12.222], [10.237, 1.318, 6.043], [5.461, 3.13, 13.73], [9.657, 1.919, 13.291], [8.732, 1.636, 12.026], [1.856, 5.252, 10.497], [8.426, 7.992, 5.546], [3.354, 2.116, 11.111], [6.533, 3.427, 12.574], [3.906, 7.888, 7.952], [2.977, 6.145, 11.33], [9.047, 0.356, 5.419], [1.273, 0.52, 8.429], [5.052, 3.951, 6.573], [8.095, 9.594, 5.92], [8.754, 8.41, 8.485], [6.09, 3.874, 10.998], [3.556, 7.672, 11.066], [3.088, 2.691, 9.624], [2.573, 0.771, 5.889], [4.541, 2.48, 7.023], [5.128, 10.182, 6.053], [2.407, 8.691, 11.551], [0.411, 2.503, 14.136], [8.736, 8.996, 11.517], [7.527, 8.265, 12.316], [6.85, 4.998, 10.063], [4.824, 7.988, 12.068], [2.564, 1.42, 12.396], [2.808, 4.274, 9.628], [0.544, 4.32, 10.86], [2.347, 10.496, 7.324], [7.152, 1.906, 12.27], [4.578, 6.407, 7.803], [9.643, 3.857, 10.09], [1.116, 6.452, 9.734], [6.387, 6.399, 10.787], [9.272, 2.414, 10.713], [7.896, 7.128, 7.971], [5.435, 1.147, 6.735], [3.135, 2.264, 6.227], [9.962, 4.317, 7.015], [8.625, 0.07, 11.716], [4.354, 2.448, 8.63], [2.32, 7.533, 7.713], [6.473, 6.124, 6.045], [8.878, 5.3, 6.292], [1.109, 0.936, 5.208], [4.015, 8.178, 9.567], [0.96, 6.769, 8.189], [9.624, 3.639, 8.462], [4.681, 8.892, 6.939], [5.628, 5.337, 7.196], [1.791, 1.907, 9.067], [3.78, 10.468, 5.129], [10.339, 8.751, 11.694], [3.642, 0.491, 13.1], [1.302, 0.514, 11.862], [5.872, 5.76, 21.86], [7.126, 2.258, 23.441], [7.454, 9.595, 16.114], [8.891, 0.691, 18.452], [8.595, 5.762, 22.047], [5.872, 2.259, 21.859], [5.834, 0.509, 23.816], [3.828, 7.622, 17.812], [5.833, 7.515, 23.816], [5.019, 1.979, 17.759], [7.21, 4.352, 19.339], [9.756, 6.898, 13.456], [0.58, 4.011, 23.808], [9.711, 7.511, 22.334], [10.054, 6.709, 16.14], [3.428, 0.248, 16.277], [1.562, 4.081, 19.833], [5.878, 6.247, 15.682], [1.427, 0.091, 16.463], [7.129, 9.257, 23.441], [7.855, 9.36, 18.136], [3.347, 2.261, 22.056], [5.875, 9.256, 21.858], [9.709, 4.011, 22.333], [0.58, 0.51, 23.809], [0.905, 7.494, 20.035], [8.596, 9.26, 22.048], [7.22, 7.575, 15.973], [7.444, 0.75, 19.817], [4.459, 7.513, 22.346], [5.093, 9.299, 18.17], [8.276, 7.509, 23.864], [3.021, 4.011, 23.868], [6.855, 7.533, 19.979], [5.833, 4.013, 23.817], [4.608, 4.197, 20.255], [8.274, 4.011, 23.86], [1.872, 9.259, 23.441], [0.042, 9.996, 17.911], [0.579, 7.51, 23.809], [4.036, 7.13, 20.059], [5.968, 10.428, 15.102], [1.06, 9.479, 19.707], [7.804, 1.192, 16.789], [1.082, 2.179, 19.675], [0.623, 5.755, 21.852], [9.868, 2.446, 18.715], [1.873, 5.758, 23.44], [7.128, 5.761, 23.441], [5.34, 6.194, 17.764], [2.474, 9.211, 18.189], [1.668, 9.09, 15.091], [9.71, 0.511, 22.336], [3.344, 9.263, 22.056], [3.02, 0.511, 23.871], [3.345, 5.762, 22.054], [0.619, 2.258, 21.854], [8.276, 0.509, 23.863], [4.461, 0.511, 22.347], [4.865, 0.468, 20.169], [10.394, 8.053, 14.83], [3.749, 0.502, 18.405], [6.4, 9.457, 19.694], [4.461, 4.013, 22.344], [2.434, 6.225, 18.106], [5.897, 5.793, 19.684], [10.125, 0.404, 20.241], [0.622, 9.256, 21.854], [8.593, 2.26, 22.047], [1.874, 2.26, 23.44], [3.019, 7.511, 23.869], [2.199, 5.963, 20.035], [6.153, 6.437, 13.637], [9.145, 9.537, 15.166], [9.194, 7.179, 18.359], [5.594, 0.378, 10.949], [2.014, 1.64, 17.922], [2.294, 0.512, 20.104], [6.014, 2.217, 15.709], [6.785, 4.466, 15.85], [8.888, 5.282, 14.497], [8.84, 4.241, 17.535], [3.977, 9.501, 14.618], [4.19, 7.519, 15.813], [0.076, 3.956, 14.696], [0.673, 1.488, 15.365], [6.035, 2.518, 19.645], [2.053, 4.179, 16.493]]}, "structure_after_r2SCAN": {"cell_angstrom": [10.5, 10.5, 29.0], "elements": "O O Si O O O O O O O Si O O O Si Si O O Si Si O O Si Si O O Si O Si Si O Si Si Si Si Si O Si Si O Si O Si O O O O O Si O O O O O O Si O O O O O O O Si O O Si O O O O O O Hf Hf Hf O O O Hf O O O O O Hf O O O Hf Hf Hf O O O Hf O O O O O Hf O O O O O O O Hf O O O O Hf O Hf O O Hf Hf O O O Hf O O O O O Hf O Hf Hf Hf Hf O Hf O O O Hf O Hf O O Tl Tl O O Y O Y Tl Y O O O Y Tl", "tags": "1010001011010010111101101000001110001111111110101111000010000010000101112211222121112211111212222121121221212212111112122111222222211112111222211111111111111111", "positions_angstrom": [[8.504, 8.898, 9.967], [10.096, 2.97, 6.053], [1.206, 9.63, 11.134], [10.276, 7.886, 8.176], [8.275, 9.634, 7.533], [0.673, 5.413, 7.295], [8.588, 5.142, 10.147], [6.567, 9.819, 5.388], [1.039, 9.891, 9.55], [2.221, 2.381, 13.42], [7.968, 6.648, 6.402], [8.264, 4.655, 12.852], [10.433, 0.871, 7.598], [6.603, 4.826, 8.394], [6.358, 7.221, 11.983], [10.237, 1.318, 6.043], [5.793, 3.794, 13.925], [10.034, 2.018, 13.187], [8.835, 1.799, 12.168], [1.869, 5.28, 10.495], [8.426, 7.992, 5.546], [3.446, 2.279, 11.082], [6.869, 3.884, 12.711], [3.906, 7.888, 7.952], [3.072, 6.143, 11.252], [9.047, 0.356, 5.419], [1.273, 0.52, 8.429], [5.052, 3.951, 6.573], [8.095, 9.594, 5.92], [8.754, 8.41, 8.485], [6.368, 4.019, 11.088], [3.589, 7.683, 11.013], [3.078, 2.746, 9.591], [2.573, 0.771, 5.889], [4.541, 2.48, 7.023], [5.128, 10.182, 6.053], [2.39, 8.623, 11.531], [0.774, 2.314, 14.214], [8.753, 9.185, 11.539], [7.594, 8.282, 12.23], [6.97, 5.102, 9.991], [4.897, 8.068, 11.945], [2.863, 1.377, 12.334], [2.767, 4.322, 9.528], [0.594, 4.284, 10.838], [2.347, 10.496, 7.324], [7.388, 2.239, 12.812], [4.578, 6.407, 7.803], [9.66, 3.931, 10.087], [1.102, 6.464, 9.74], [6.436, 6.562, 10.499], [9.121, 2.556, 10.758], [7.896, 7.128, 7.971], [5.435, 1.147, 6.735], [3.135, 2.264, 6.227], [9.962, 4.317, 7.015], [8.526, 0.252, 11.789], [4.354, 2.448, 8.63], [2.32, 7.533, 7.713], [6.473, 6.124, 6.045], [8.878, 5.3, 6.292], [1.109, 0.936, 5.208], [4.014, 8.244, 9.535], [0.96, 6.769, 8.189], [9.624, 3.639, 8.462], [4.681, 8.892, 6.939], [5.628, 5.337, 7.196], [1.803, 1.892, 9.09], [3.78, 10.468, 5.129], [10.367, 8.934, 11.76], [4.085, 0.452, 12.766], [1.552, 0.532, 11.815], [6.551, 5.601, 21.35], [7.806, 2.099, 22.931], [8.03, 9.249, 15.46], [9.55, 0.469, 17.792], [9.274, 5.603, 21.536], [6.552, 2.099, 21.349], [6.514, 0.35, 23.306], [4.489, 7.427, 17.342], [6.512, 7.356, 23.305], [5.727, 1.809, 17.274], [7.906, 4.172, 19.002], [10.884, 6.473, 13.0], [1.259, 3.851, 23.298], [10.39, 7.351, 21.824], [10.562, 7.026, 15.612], [4.096, 0.092, 15.813], [2.162, 3.865, 19.341], [6.424, 5.786, 15.222], [2.124, -0.15, 16.086], [7.808, 9.098, 22.931], [8.462, 9.138, 17.505], [4.026, 2.102, 21.545], [6.554, 9.096, 21.348], [10.388, 3.851, 21.823], [1.26, 0.35, 23.298], [1.839, 7.333, 19.588], [9.276, 9.1, 21.537], [7.736, 7.204, 15.259], [8.142, 0.566, 19.195], [5.138, 7.354, 21.836], [5.74, 9.124, 17.687], [8.955, 7.349, 23.354], [3.7, 3.851, 23.358], [7.564, 7.37, 19.446], [6.512, 3.853, 23.306], [5.242, 4.054, 19.736], [8.953, 3.851, 23.35], [2.551, 9.1, 22.931], [0.702, 9.74, 17.444], [1.258, 7.351, 23.298], [4.775, 6.944, 19.567], [6.542, 10.196, 14.587], [1.752, 9.298, 19.243], [8.471, 0.885, 16.146], [1.684, 1.975, 19.153], [1.302, 5.595, 21.342], [10.481, 2.236, 18.149], [2.552, 5.599, 22.93], [7.807, 5.601, 22.931], [5.984, 5.95, 17.273], [3.133, 9.046, 17.668], [2.287, 9.023, 14.561], [10.389, 0.352, 21.825], [4.024, 9.104, 21.545], [3.7, 0.352, 23.36], [4.024, 5.603, 21.544], [1.299, 2.099, 21.343], [8.955, 0.35, 23.353], [5.14, 0.352, 21.836], [5.569, 0.313, 19.67], [11.064, 8.055, 14.078], [4.452, 0.336, 17.924], [7.092, 9.285, 19.154], [5.14, 3.853, 21.834], [3.154, 5.957, 17.61], [6.599, 5.637, 19.198], [10.799, 0.242, 19.722], [1.301, 9.096, 21.343], [9.272, 2.1, 21.537], [2.553, 2.1, 22.93], [3.698, 7.351, 23.358], [2.953, 5.701, 19.545], [6.153, 6.238, 13.19], [9.505, 9.294, 14.22], [10.026, 7.224, 17.956], [5.823, 0.84, 10.883], [2.696, 1.492, 17.421], [2.974, 0.346, 19.588], [6.756, 2.016, 15.297], [7.687, 4.233, 15.663], [9.693, 5.309, 14.361], [9.695, 4.307, 17.365], [4.586, 9.272, 14.172], [4.809, 7.346, 15.396], [0.586, 3.734, 14.902], [0.852, 1.09, 15.25], [6.748, 2.35, 19.164], [3.195, 3.838, 16.071]]}, "run_times": ["melt and quench of 2 cells with the learned potential PET-MAD, 64 runs (160 atoms): 2,143 to 5,660 s each on 4 vCPUs (AMD EPYC, Intel Xeon).", "r²SCAN relaxation, 124 runs (160 atoms): 97 to 1,588 s each on 16 vCPUs (AMD EPYC, Intel Xeon).", "HSE06 single point, 4 runs (160 atoms): 531 to 1,010 s each on 16 vCPUs (AMD EPYC, Intel Xeon)."]}